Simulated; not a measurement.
{"material": "amorphous SiO₂/largely crystalline HfO₂ with an oxide layer of 75% Ta and 25% Be", "family": "dipole layers between amorphous silica and largely crystalline hafnia", "design": {"dopant": "Ta", "codopant": "Be", "share": 25}, "added_cations_1e14_per_cm2": {"Be": 1.81, "Ta": 5.44}, "method": "Learned potentials made this structure. NEP89 quenched the two films, and PET-MAD relaxed them, and then, with every mass set to 25 u, melted the middle of the stack at 5000 K, held it at 3200 K for 4.5 ps, cooled it to 1400 K in 9 ps and then to 100 K, and relaxed it. r²SCAN at 500 eV (PAW, Γ point, dipole correction) then relaxed it for up to 12 steps, towards 0.12 eV/Å. Atoms tagged 0 stayed where the potentials put them, and those tagged 2 moved as one body. The undoped stacks' and crystalline oxides' values were calculated beforehand in the DFT code, with the same PAW files. A threshold shift is the vacuum step of a blank, which is the same stack with a layer of HfO₂, less this stack's.", "check_against_measurements": "This method missed its check: for six elements, differences between mean shifts were 0.32 V off, where 0.25 was allowed and predicting no change gives 0.44. That supports a large change's direction, and not its size. The other quantities are unchecked. No measured shift was compared for Be.", "limits": "There is no silicon channel, gate metal or fixed charge, and the layer was put at the interface by hand. The potentials have no explicit long-range electrostatics. PET-MAD's energies favour large dipoles more than r²SCAN's do, so it probably exaggerates differences between layers. The slab's free faces can set its gap. The melt's height is fixed by an assumed volume for each oxide, which the added thickness mostly repeats.", "note": "This is one small glass. Its step scatters from glass to glass by 0.6 to 1.2 V, depending on the layer, so only the mean of many is a prediction. A state's shares are as the DFT code divides it among the atoms, and another division would give other shares.", "zero_of_the_shifts": "The blank only adds HfO₂ to HfO₂, which should shift nothing, yet its vacuum step lies 0.26 ± 0.05 V from that of the stack with no layer, for an unknown cause. So the zero of these shifts is unsure by about that much, and those from the blank were mostly more negative than the measured ones. This layer's mean shift is negative from the blank and positive from the stack with no layer, so the calculation doesn't show which way it moves a threshold.", "threshold_shift_of_all_cells_V": {"mean": -0.051, "standard_error": 0.069, "cells": 128, "mean_from_the_stack_with_no_layer": 0.214}, "r2SCAN": {"vacuum_step_hafnia_less_silica_eV": -2.553, "slab_gap_eV": 3.365, "highest_filled_state_shares": {"O": 0.94, "Si": 0.02, "Hf": 0.02, "Be": 0.01, "Ta": 0.01}, "lowest_empty_state_shares": {"O": 0.36, "Si": 0.0, "Hf": 0.09, "Be": 0.0, "Ta": 0.54}, "threshold_shift_V": 1.13, "largest_force_left_eV_per_angstrom": 0.08, "dopants": {"Be": {"effective_coordination_number": 2.98, "oxygen_bond_angstrom": 1.531, "share_of_its_oxygens_on_Si": 0.17, "share_of_its_oxygens_on_Hf": 0.5}, "Ta": {"effective_coordination_number": 5.09, "oxygen_bond_angstrom": 1.947, "share_of_its_oxygens_on_Si": 0.12, "share_of_its_oxygens_on_Hf": 0.69}}, "Si_O_Si_bridges": 44, "oxygens_on_one_Si": 8, "O_O_bonds": 0}, "structure_from_the_learned_potentials": {"cell_angstrom": [10.5, 10.5, 29.0], "elements": "O O Si O O O O O O Si Si O Si Si Si O O O Si O O O Si O O O Si Si O O Si O O O Si O Si O O Si O O O O O Si O Si O Si Si O O Si Si Si O O O O O Si O O O O Si Si O O O O Hf Hf O Hf O O Hf O Hf O O Hf Hf O Hf O Hf O O O O O O Hf O O O O O Hf O Hf O O Hf Hf O O Hf O O O O O O O O O Hf O O O O Hf O O Hf Hf Hf O O Hf O Hf Hf O O O O O Hf O O O O Be O Ta O O Ta O Ta Be O Ta O O O O O O O O Ta Ta O", "tags": "1000010001111101010001000001111010010001110111011001110010010001001010101112121211112221212222111111221111212121222121221211221211112222222211221111111111111111111111111", "positions_angstrom": [[5.115, 4.535, 9.966], [2.27, 1.735, 8.22], [4.449, 5.534, 6.022], [8.019, 7.15, 5.03], [8.524, 3.012, 6.254], [0.046, 4.95, 10.37], [5.318, 6.712, 5.282], [0.569, 9.319, 8.47], [6.514, 10.289, 7.52], [2.995, 0.807, 9.348], [2.656, 7.651, 11.458], [5.8, 8.469, 9.505], [0.876, 1.403, 11.534], [0.567, 9.302, 13.243], [6.81, 8.898, 8.338], [8.034, 3.553, 13.356], [5.598, 1.404, 5.657], [8.325, 9.055, 8.962], [6.651, 0.181, 5.922], [6.735, 7.722, 7.228], [9.37, 0.597, 7.674], [4.081, 1.106, 12.414], [8.494, 4.187, 7.367], [1.124, 5.967, 8.145], [9.398, 8.479, 6.721], [2.342, 7.92, 6.999], [1.857, 1.486, 6.632], [9.684, 3.602, 10.039], [4.441, 1.322, 9.872], [6.22, 5.708, 16.773], [7.226, 3.691, 11.961], [7.057, 4.287, 8.067], [3.635, 6.342, 11.641], [2.818, 5.676, 5.928], [5.484, 4.293, 8.412], [0.893, 4.685, 16.089], [4.62, 2.615, 6.155], [8.17, 0.663, 5.485], [8.886, 5.684, 6.951], [5.367, 8.825, 11.021], [1.667, 8.226, 12.646], [5.947, 7.744, 12.069], [1.88, 10.378, 6.4], [3.738, 8.817, 11.144], [10.281, 2.212, 10.624], [1.325, 5.678, 9.706], [4.791, 5.529, 7.618], [3.843, 4.84, 10.969], [6.002, 10.278, 11.326], [1.972, 9.331, 7.634], [1.638, 6.504, 6.679], [8.233, 3.837, 10.704], [0.256, 0.088, 12.33], [6.095, 6.435, 12.997], [9.27, 1.555, 6.35], [6.573, 7.714, 5.608], [1.607, 7.157, 10.329], [0.367, 1.914, 6.073], [4.869, 4.063, 5.423], [6.29, 2.402, 11.628], [4.868, 2.918, 7.756], [9.285, 6.987, 6.068], [3.149, 9.836, 8.626], [6.431, 5.119, 12.141], [9.59, 3.572, 8.395], [6.321, 9.27, 5.135], [5.223, 1.211, 11.317], [9.541, 9.507, 7.977], [1.948, 0.706, 10.553], [3.066, 2.214, 5.835], [2.57, 4.681, 9.972], [0.346, 6.641, 5.677], [4.75, 4.495, 19.786], [8.537, 4.665, 19.79], [8.047, 2.924, 18.828], [3.173, 0.699, 22.433], [8.561, 0.324, 18.366], [8.422, 9.791, 21.954], [5.104, 9.308, 19.71], [6.671, 7.386, 23.967], [9.997, 1.767, 18.628], [5.094, 2.646, 18.985], [10.297, 8.527, 19.646], [5.695, 10.484, 15.76], [10.172, 5.947, 22.444], [3.168, 4.572, 23.918], [8.426, 3.282, 23.54], [1.18, 9.666, 14.707], [4.924, 8.534, 23.538], [3.16, 8.477, 19.93], [1.424, 7.063, 22.152], [4.921, 1.817, 22.147], [4.923, 7.065, 22.149], [3.17, 9.823, 23.901], [10.146, 0.506, 20.375], [6.717, 1.423, 18.474], [1.795, 3.306, 18.271], [3.262, 1.81, 17.065], [3.588, 9.839, 15.882], [8.681, 7.695, 16.477], [10.171, 7.385, 23.967], [3.173, 5.946, 22.444], [1.421, 0.832, 18.709], [1.319, 4.621, 19.838], [7.145, 8.319, 19.288], [10.164, 5.74, 20.415], [6.672, 5.949, 22.441], [4.374, 5.463, 15.876], [10.176, 2.132, 23.961], [5.176, 10.453, 18.105], [8.423, 8.536, 23.539], [6.809, 1.335, 16.552], [8.428, 4.541, 21.961], [1.427, 1.816, 22.142], [1.418, 9.788, 21.954], [0.609, 7.341, 15.801], [6.675, 9.828, 23.91], [5.044, 7.592, 18.449], [4.928, 9.789, 21.955], [10.177, 4.575, 23.918], [1.419, 9.63, 19.816], [3.172, 2.129, 23.967], [6.599, 5.334, 20.156], [8.629, 5.955, 18.179], [4.918, 4.539, 21.962], [4.922, 3.282, 23.542], [6.664, 0.274, 20.281], [6.673, 4.575, 23.912], [3.048, 6.985, 18.497], [3.29, 2.51, 13.501], [8.644, 9.533, 19.908], [3.13, 5.823, 20.277], [8.421, 7.066, 22.15], [10.174, 0.697, 22.434], [6.672, 2.135, 23.963], [1.423, 8.532, 23.539], [6.672, 0.7, 22.435], [3.175, 7.383, 23.97], [10.172, 9.826, 23.909], [8.424, 1.816, 22.147], [1.144, 6.026, 18.286], [3.998, 5.16, 18.005], [1.425, 3.281, 23.54], [1.423, 4.537, 21.959], [3.389, 0.47, 20.248], [7.441, 6.848, 13.883], [2.026, 1.664, 14.996], [3.299, 0.954, 15.688], [1.539, 2.438, 12.545], [2.112, 8.632, 15.992], [1.848, 8.778, 17.817], [9.615, 8.632, 13.669], [8.078, 8.363, 14.734], [3.218, 7.064, 16.29], [10.17, 6.049, 16.731], [8.521, 4.364, 14.432], [3.059, 3.281, 20.28], [6.94, 7.2, 17.6], [3.907, 3.894, 12.239], [7.105, 9.888, 14.38], [4.591, 1.372, 14.884], [10.457, 2.204, 16.737], [10.238, 3.341, 19.849], [6.41, 8.444, 16.266], [3.301, 3.925, 15.262], [4.999, 6.16, 14.143], [1.639, 2.982, 16.331], [3.149, 1.886, 18.957], [9.03, 5.168, 15.523]]}, "structure_after_r2SCAN": {"cell_angstrom": [10.5, 10.5, 29.0], "elements": "O O Si O O O O O O Si Si O Si Si Si O O O Si O O O Si O O O Si Si O O Si O O O Si O Si O O Si O O O O O Si O Si O Si Si O O Si Si Si O O O O O Si O O O O Si Si O O O O Hf Hf O Hf O O Hf O Hf O O Hf Hf O Hf O Hf O O O O O O Hf O O O O O Hf O Hf O O Hf Hf O O Hf O O O O O O O O O Hf O O O O Hf O O Hf Hf Hf O O Hf O Hf Hf O O O O O Hf O O O O Be O Ta O O Ta O Ta Be O Ta O O O O O O O O Ta Ta O", "tags": "1000010001111101010001000001111010010001110111011001110010010001001010101112121211112221212222111111221111212121222121221211221211112222222211221111111111111111111111111", "positions_angstrom": [[5.143, 4.544, 9.97], [2.27, 1.735, 8.22], [4.449, 5.534, 6.022], [8.019, 7.15, 5.03], [8.524, 3.012, 6.254], [0.07, 4.964, 10.363], [5.318, 6.712, 5.282], [0.569, 9.319, 8.47], [6.514, 10.289, 7.52], [3.022, 0.809, 9.337], [2.716, 7.647, 11.459], [5.812, 8.441, 9.502], [0.974, 1.43, 11.573], [0.725, 9.326, 13.307], [6.81, 8.898, 8.338], [8.097, 3.48, 13.39], [5.598, 1.404, 5.657], [8.325, 9.057, 8.964], [6.651, 0.181, 5.922], [6.735, 7.722, 7.228], [9.37, 0.597, 7.674], [4.146, 1.067, 12.405], [8.494, 4.187, 7.367], [1.124, 5.967, 8.145], [9.398, 8.479, 6.721], [2.342, 7.92, 6.999], [1.857, 1.486, 6.632], [9.737, 3.597, 10.034], [4.479, 1.311, 9.864], [6.505, 5.68, 16.754], [7.303, 3.644, 11.983], [7.057, 4.287, 8.067], [3.678, 6.337, 11.667], [2.818, 5.676, 5.928], [5.484, 4.293, 8.412], [1.129, 4.597, 16.1], [4.62, 2.615, 6.155], [8.17, 0.663, 5.485], [8.886, 5.684, 6.951], [5.424, 8.802, 11.022], [1.761, 8.221, 12.668], [6.02, 7.72, 12.066], [1.88, 10.378, 6.4], [3.8, 8.811, 11.16], [10.384, 2.243, 10.661], [1.354, 5.688, 9.704], [4.791, 5.529, 7.618], [3.881, 4.848, 10.974], [6.066, 10.258, 11.306], [1.972, 9.331, 7.634], [1.638, 6.504, 6.679], [8.295, 3.782, 10.725], [0.389, 0.122, 12.417], [6.248, 6.424, 12.99], [9.27, 1.555, 6.35], [6.573, 7.714, 5.608], [1.658, 7.16, 10.337], [0.367, 1.914, 6.073], [4.869, 4.063, 5.423], [6.331, 2.383, 11.641], [4.868, 2.918, 7.756], [9.285, 6.987, 6.068], [3.149, 9.836, 8.626], [6.556, 5.098, 12.148], [9.59, 3.572, 8.395], [6.321, 9.27, 5.135], [5.28, 1.184, 11.292], [9.541, 9.507, 7.977], [2.009, 0.717, 10.572], [3.066, 2.214, 5.835], [2.592, 4.684, 10.0], [0.346, 6.641, 5.677], [5.047, 4.423, 19.799], [8.842, 4.579, 19.815], [8.342, 2.826, 18.884], [3.477, 0.603, 22.459], [8.834, 0.232, 18.374], [8.727, 9.694, 21.981], [5.391, 9.236, 19.729], [6.975, 7.289, 23.994], [10.26, 1.68, 18.659], [5.396, 2.584, 19.002], [10.591, 8.466, 19.673], [5.929, 10.476, 15.75], [10.476, 5.85, 22.471], [3.473, 4.476, 23.944], [8.73, 3.186, 23.567], [1.408, 9.637, 14.76], [5.228, 8.437, 23.565], [3.438, 8.406, 19.95], [1.728, 6.966, 22.178], [5.225, 1.721, 22.174], [5.227, 6.968, 22.176], [3.474, 9.727, 23.927], [10.425, 0.432, 20.403], [7.002, 1.345, 18.485], [2.148, 3.263, 18.278], [3.541, 1.703, 17.073], [3.85, 9.773, 15.858], [8.928, 7.588, 16.484], [10.475, 7.288, 23.993], [3.477, 5.85, 22.471], [1.711, 0.788, 18.768], [1.626, 4.561, 19.846], [7.458, 8.213, 19.332], [10.463, 5.657, 20.441], [6.976, 5.853, 22.468], [4.638, 5.399, 15.9], [10.48, 2.036, 23.987], [5.458, 10.386, 18.138], [8.727, 8.44, 23.566], [7.058, 1.317, 16.565], [8.732, 4.445, 21.988], [1.731, 1.72, 22.169], [1.722, 9.692, 21.98], [0.881, 7.272, 15.821], [6.979, 9.732, 23.937], [5.337, 7.535, 18.481], [5.232, 9.693, 21.981], [10.481, 4.478, 23.945], [1.712, 9.563, 19.83], [3.477, 2.033, 23.994], [6.903, 5.245, 20.187], [8.927, 5.834, 18.179], [5.222, 4.442, 21.988], [5.226, 3.186, 23.569], [6.964, 0.186, 20.308], [6.977, 4.479, 23.939], [3.336, 6.928, 18.508], [3.444, 2.494, 13.495], [8.928, 9.457, 19.927], [3.436, 5.754, 20.296], [8.725, 6.969, 22.176], [10.479, 0.601, 22.461], [6.977, 2.039, 23.99], [1.727, 8.436, 23.565], [6.977, 0.603, 22.462], [3.479, 7.286, 23.997], [10.476, 9.73, 23.936], [8.728, 1.72, 22.174], [1.446, 5.952, 18.295], [4.311, 5.104, 18.026], [1.729, 3.185, 23.567], [1.727, 4.441, 21.986], [3.691, 0.397, 20.272], [7.613, 6.856, 13.842], [2.26, 1.598, 15.018], [3.545, 0.887, 15.662], [1.662, 2.447, 12.594], [2.366, 8.57, 15.998], [2.129, 8.74, 17.826], [9.794, 8.659, 13.769], [8.237, 8.326, 14.765], [3.497, 7.003, 16.318], [10.417, 5.963, 16.708], [8.707, 4.25, 14.442], [3.364, 3.207, 20.303], [7.242, 7.135, 17.621], [3.998, 3.901, 12.245], [7.246, 9.828, 14.346], [4.826, 1.34, 14.859], [10.744, 2.128, 16.8], [10.555, 3.279, 19.832], [6.72, 8.45, 16.336], [3.544, 3.869, 15.306], [5.186, 6.139, 14.167], [1.919, 2.915, 16.361], [3.455, 1.816, 18.967], [9.277, 5.107, 15.473]]}, "run_times": ["melt and quench of 2 cells with the learned potential PET-MAD, 64 runs (169 atoms): 2,091 to 5,476 s each on 4 vCPUs (AMD EPYC, Intel Xeon).", "r²SCAN relaxation, 128 runs (169 atoms): 141 to 1,250 s each on 16 vCPUs (AMD EPYC, Intel Xeon).", "HSE06 single point, 4 runs (169 atoms): 439 to 1,078 s each on 16 vCPUs (AMD EPYC, Intel Xeon)."]}